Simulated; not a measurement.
{"formula": "LiCl", "space_group": "Fm-3m", "property": "the elastic constants, and the bulk, shear and Young's moduli", "method": {"name": "small strains, starting from the crystal as relaxed in LDA", "program": "our DFT code", "run_in": "LDA", "as_run": ["Our DFT code strained the relaxed crystal, in LDA."], "in_general": "The cell is strained slightly along each independent direction, its atoms are relaxed, and the elastic constants are read from the stresses, in the ground state's own method and magnetic order. The moduli are Hill's means for a dense polycrystal at 0 K. They say how a perfect crystal gives at first, and nothing of when it yields or breaks. Our DFT code, VASP or ABINIT gives the forces and stresses, and our own scripts fit the constants to them. Outside our DFT code they also relax the atoms, and they correct VASP's stress for its cutoff."}, "notes": ["Our DFT code strained the relaxed crystal, in LDA."], "values": {"bulk_modulus_in_GPa": 41, "shear_modulus_in_GPa": 28, "Young's_modulus_in_GPa": 68}, "structure": {"cell": {"a": 4.964}, "sites": [["Li", "4a", 0, 0, 0], ["Cl", "4b", 0.5, 0.5, 0.5]], "relaxed_in": "LDA", "starting_structure": "a measured one from the Crystallography Open Database"}, "notes_on_the_results": {"notes": ["Elastic constants in GPa (atoms relaxed under strains of about 1%): C₁₁ = 76.4, C₁₂ = 23.2, C₄₄ = 28.2.", "A polycrystal, by Hill's mean: bulk modulus 40.9 GPa, shear modulus 27.6 GPa, Young's modulus 67.5 GPa, Poisson's ratio 0.23."]}, "run_times": {"this_calculation": ["Our DFT code, LDA relaxation in a fixed cell for the elastic constants, 2 runs (2 atoms, 8×8×8 k-mesh, 1 step): 3 s each on 4 vCPUs (Intel Xeon)."]}}